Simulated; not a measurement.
{"formula": "Sc3Cu3Sb4", "space_group": "I-43d", "property": "band gap", "method": {"name": "HSE06, without phonons or spin–orbit coupling, but for the values that name the coupling", "program": "dft", "known_error": "In our tests on 80 compounds of Cu or Ag, HSE06 missed the measured gap by 0.35 eV on average, and was usually too narrow."}, "notes": ["HSE06's band edges were sought on its k-mesh, at points where the ground state's bands lie at or near their edges, and where its own levels pointed to a narrower gap. So a place that symmetry doesn't fix is usually taken from those bands, and is only rough.", "The change that spin–orbit coupling makes to the gap is from HSE06 made self-consistent with it.", "Coordinates of k are in the reciprocal axes of the conventional cell."], "caution": "The crystal's structure or ground state is in some doubt; see the notes after the results.", "structure": {"cell": {"a": 9.282}, "sites": [["Sc", "12a", 0.375, 0, 0.25], ["Cu", "12b", 0.875, 0, 0.25], ["Sb", "16c", 0.0791, 0.0791, 0.0791]], "relaxed_in": "r²SCAN", "starting_structure": "a calculated one from the Alexandria database"}, "values": {"band_gap_eV": 0.56, "gap_type": "indirect", "valence_top_at": "near k = (0.24, 0.05, 0)", "conduction_bottom_at": "Γ", "least_direct_gap_eV": 0.64, "least_direct_gap_at": "Γ", "band_gap_with_spin_orbit_eV": 0.45, "least_direct_gap_with_spin_orbit_eV": 0.55}, "ground_state": {"method": "r²SCAN", "program": "dft", "energy_above_hull_meV_per_atom": 50, "band_gap_eV": 0.35, "band_gap_with_spin_orbit_eV": 0.28, "magnetic_order": "none"}, "notes_on_the_results": {"notes": ["At their nearest, the two edges' k-points lie 0.16 Å⁻¹ apart.", "The coupling changes the ground state's gap by at most a third, and on average narrows its direct gaps by under a third of the least one, so the bands are taken not to be inverted by it.", "The remaining notes are on the crystal's structure and ground state.", "The ground state's band edges weren't searched for again with spin–orbit coupling, so its gap with that may be too wide."]}, "run_times": {"this_property": ["HSE06 single point with band energies, 2 runs (20 atoms): 47 s (3×3×3 k-mesh, bands at 2 k-points) and 54 s (32 k-points, bands at 1 k-point) on 16 vCPUs (AMD EPYC).", "HSE06+SOC single point with band energies, 2 runs (20 atoms, 3×3×3 k-mesh): 3.5 min (bands at 1 k-point) and 3.8 min (bands at 2 k-points) on 32 vCPUs (AMD EPYC).", "Together these used 4.3 vCPU-hours."]}}